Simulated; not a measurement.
{"formula": "MgPdPt4As", "space_group": "P4/mmm", "property": "plasma frequency and Fermi velocity", "method": {"name": "r²SCAN", "program": "The DFT code and BoltzTraP2 26.3.1", "known_error": "In our tests on 28 metals, its plasma frequencies missed the measured ones by 13% in the median and were mostly too high, most of all in the magnets Fe and FeSn, at 1.7 and 2.6 times the measured."}, "notes": ["BoltzTraP2 interpolated the bands from 440 irreducible k-points. The sums over the Fermi surface are at 300 K, without spin–orbit coupling. The plasma frequency is Drude's, unscreened. All electrons are taken to have one mean free path λ, which isn't calculated. Correlations that make electrons heavier are left out."], "structure": {"cell": {"a": 3.944, "c": 7.129}, "sites": [["Mg", "1a", 0, 0, 0], ["Pd", "1c", 0.5, 0.5, 0], ["Pt", "4i", 0, 0.5, 0.2802], ["As", "1d", 0.5, 0.5, 0.5]], "relaxed_in": "r²SCAN", "starting_structure": "a calculated one from the Open Quantum Materials Database"}, "values": {"plasma_frequency_eV": 4.53, "rms_fermi_velocity_1e5_m_per_s": 6.32, "resistivity_times_mean_free_path_1e-16_ohm_m2": 16.7, "lowest_plasma_frequency_eV": 4.34, "highest_plasma_frequency_eV": 4.62, "resistivity_times_mean_free_path_along_best_axis_1e-16_ohm_m2": 16.1, "resistivity_times_mean_free_path_along_worst_axis_1e-16_ohm_m2": 18.3}, "ground_state": {"method": "r²SCAN", "program": "dft", "energy_above_hull_meV_per_atom": 7, "magnetic_order": "none"}, "notes_on_the_results": {"notes": ["The plasma frequency is 4.62 eV in the ab plane and 4.34 along c, with a root mean square of 4.53. On their own k-mesh, these sums have 0.31 states per eV and atom at the Fermi level.", "The resistivity times λ is 16.1 × 10⁻¹⁶ Ω m² in the ab plane and 18.3 along c, with a harmonic mean of 16.7."]}, "run_times": {"this_property": ["r²SCAN single point with band energies, 2 runs (7 atoms, 384 k-points): 18 s (bands at 75 k-points) and 19 s (bands at 192 k-points) on 4 vCPUs (AMD EPYC).", "r²SCAN single point with band energies, 3 runs (7 atoms, 384 k-points): from 7 s (bands at 440 k-points) to 13 s (bands at 320 k-points) on 16 vCPUs (AMD EPYC), summing to 30 s.", "BoltzTraP2, band interpolation and Boltzmann transport, 3 runs (7 atoms, 5 bands): from 9 s (75 irreducible k-points) to 10 s (440 irreducible k-points) on 4 vCPUs (Intel Xeon), summing to 29 s.", "Together these used 12 vCPU-minutes."]}}